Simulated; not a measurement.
{"formula": "V2O3(OH)2", "space_group": "C2/m", "property": "magnetic ordering temperature, exchange couplings and magnons", "method": {"name": "r²SCAN+U+rVV10 (U = 1 eV on V) fit to collinear orders' energies, with a classical Monte Carlo", "program": "The DFT code and UppASD 6.0.2", "known_error": "On oxides and fluorides with a U it was mostly too low, and came within a quarter of the measured ordering temperature for 7 of 9 in our first test but only 1 of 11 in a second, where it gave 0.1 to 2 times the measured one, and it was far too high for a ferromagnetic iodide."}, "notes": ["These values belong to the calculated collinear order, which may well not be the real one, and another order would have others.", "The couplings are from the energies of collinear orders, with the relaxed crystal held. 20 runs were made, in cells of up to 18 atoms. The k-meshes have 120 to 240 points.", "The Curie–Weiss temperature is much rougher than an ordering temperature, and can have the wrong sign where couplings compete.", "A coupling's neighbours are the number of such pairs that an atom of its first site has, on average.", "The model lacks the coupling between spins two steps apart along a row of neighbours that repeats every 3.00 Å. Where other fits of ours had such a coupling, it made 23 of 149 otherwise stable orders unstable, so a spiral isn't ruled out for the crystal.", "With the same couplings, quantum spins S would have mean-field and Curie–Weiss temperatures (S + 1)/S times as large as these classical ones.", "With a U the couplings and magnons may still be too strong. Classical spins order too low, which can hide that in the temperature.", "The remaining notes are on the crystal's structure and ground state.", "r²SCAN+U+rVV10 can choose the wrong magnetic order, or give one to a crystal that really has none.", "A U can give moments to a compound with one d electron that really has none, as it does the metal SrVO₃, and VO₂, whose ions really pair."], "caution": "The crystal's structure or ground state is in some doubt; see the notes after the results.", "structure": {"cell": {"a": 11.591, "b": 2.995, "c": 4.919, "beta": 92.39}, "sites": [["V", "4i", 0.1441, 0, 0.8905], ["O", "2a", 0, 0, 0], ["O", "4i", 0.3116, 0, 0.8629], ["O", "4i", 0.3698, 0, 0.3604], ["H", "4i", 0.3558, 0, 0.5601]], "relaxed_in": "r²SCAN+U+rVV10 (U = 1 eV on V)", "starting_structure": "a calculated one from the Materials Project"}, "values": {"curie_temperature_K": 42, "mean_field_temperature_K": 75, "curie_weiss_temperature_K": 75, "model_keeps_the_order": true, "magnon_bandwidth_meV": 70, "spin_wave_stiffness_meV_Å2": 46, "exchange_stiffness_pJ_per_m": 0.43, "mean_spins_with_what_they_induce_μB": {"V": 1.0}, "chief_couplings": [{"pair": "V–V", "distance_Å": 2.99, "neighbours": 2, "J_meV": 6.97}, {"pair": "V–V", "distance_Å": 3.03, "neighbours": 2, "J_meV": 0.86}, {"pair": "V–V", "distance_Å": 3.55, "neighbours": 1, "J_meV": 1.83}, {"pair": "V–V", "distance_Å": 4.65, "neighbours": 2, "J_meV": 0.39}, {"pair": "V–V", "distance_Å": 4.88, "neighbours": 2, "J_meV": 0.19}, {"pair": "V–V", "distance_Å": 4.92, "neighbours": 2, "J_meV": -0.16}, {"pair": "V–V", "distance_Å": 4.98, "neighbours": 1, "J_meV": 0.04}, {"pair": "V–V", "distance_Å": 5.76, "neighbours": 4, "J_meV": 0.1}, {"pair": "V–V", "distance_Å": 5.81, "neighbours": 2, "J_meV": 0.04}, {"pair": "V–V", "distance_Å": 5.99, "neighbours": 4, "J_meV": 0.12}]}, "ground_state": {"method": "r²SCAN+U+rVV10", "program": "dft", "energy_above_hull_meV_per_atom": 43, "magnetic_order": "ferromagnetic", "kind_of_order_is_decided_in_this_method": false}, "notes_on_the_results": {"notes": ["They are fitted to E = −Σ J e·e over pairs of unit vectors, so a positive J favours parallel spins. There are 10 couplings, out to 6.0 Å, which take in those of longer bonds. The fit has no separate term for one bond within that reach. The fit misses the energies by 0.03 meV per spin, where those energies span 18 meV per spin.", "All of one atom's couplings add up to: V +19.3 meV.", "In the model this order is stable against every small turn, so no spiral, canting or other order lies lower.", "The magnons are from linear spin-wave theory without anisotropy. Their stiffness is the geometric mean of three principal values that run from 12 to 140 meV Å².", "The remaining notes are on the crystal's structure and ground state.", "The magnetic order is undecided, since the lowest states are too close to rank with confidence.", "The gap depends on the order: in r²SCAN+U+rVV10 and on the same k-points, another state, with opposed spins and no net moment, has a gap that is 0.11 eV wider."]}, "run_times": {"this_property": ["r²SCAN+U+rVV10 single point, 2 runs (9 atoms, 240 k-points, spin-polarised): 22 to 34 s each on 4 vCPUs (AMD EPYC).", "r²SCAN+U+rVV10 single point, 18 runs (18 atoms, 120 k-points, spin-polarised): 6 to 22 s each on 16 vCPUs (AMD EPYC), summing to 3.4 min.", "UppASD, classical Heisenberg Monte Carlo temperature scan with the model's ground state and spin waves (2 spins and 22 couplings per cell, supercells of some thousands of spins): 35 s on 16 vCPUs (AMD EPYC).", "Together these used 67 vCPU-minutes."]}}